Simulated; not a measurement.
{"formula": "Au2CuAl", "space_group": "Fm-3m", "property": "phonon spectrum", "method": {"name": "harmonic phonons by finite displacements in r²SCAN", "program": "Our DFT code for the forces and phonopy 4.13 for the interpolation, with our own scripts for the force constants and sums", "known_error": "In our tests of r²SCAN, 11 of 136 crystals with a measured structure had an imaginary mode, and in 7 crystals whose lowest mode was at 20i to 73i cm⁻¹, VASP's lay within 9 cm⁻¹ of it."}, "notes": ["The electrons are smeared by 0.15 eV, which weakens any anomaly that comes from the Fermi surface.", "The zone's boundary is listed only where a wave doubles the cell.", "The k-points can move a metal's low modes far: in our tests a denser mesh raised one by half in one metal, and made a large imaginary one real in another.", "A negative frequency is an imaginary one.", "Wavevectors q are in the reciprocal axes of the conventional cell.", "The values leave out spin–orbit coupling."], "caution": "Some of these results are doubtful; see the notes after them.", "structure": {"cell": {"a": 6.23}, "sites": [["Au", "8c", 0.25, 0.25, 0.25], ["Cu", "4a", 0, 0, 0], ["Al", "4b", 0.5, 0.5, 0.5]], "relaxed_in": "r²SCAN", "starting_structure": "a calculated one from the Open Quantum Materials Database"}, "values": {"has_imaginary_modes": null, "highest_frequency_cm-1": 254, "optical_frequencies_at_gamma_cm-1": [95, 95, 95, 151, 151, 151, 221, 221, 221], "frequencies_at_zone_boundary_cm-1": {"X": [-2, -2, 65, 65, 67, 108, 146, 158, 158, 237, 237, 254], "L": [43, 43, 57, 57, 72, 76, 157, 159, 159, 229, 229, 253]}, "dispersion_cm-1": {"(ζ, 0, 0)": {"ζ = 0": [0, 0, 0, 95, 95, 95, 151, 151, 151, 221, 221, 221], "ζ = 1/4*": [29, 29, 45, 83, 83, 89, 150, 154, 154, 223, 223, 227], "ζ = 1/2": [47, 47, 59, 59, 76, 79, 149, 158, 158, 229, 229, 240], "ζ = 3/4*": [26, 26, 62, 62, 68, 100, 148, 158, 158, 234, 234, 251], "ζ = 1": [-2, -2, 65, 65, 67, 108, 146, 158, 158, 237, 237, 254]}, "(ζ, ζ, 0)": {"ζ = 0": [0, 0, 0, 95, 95, 95, 151, 151, 151, 221, 221, 221], "ζ = 1/4*": [18, 39, 65, 70, 76, 88, 152, 154, 155, 223, 226, 233], "ζ = 1/2": [9, 37, 62, 63, 77, 88, 155, 155, 158, 228, 238, 247], "ζ = 2/3": [-11, 48, 63, 68, 72, 82, 151, 156, 162, 232, 245, 246], "ζ = 3/4*": [-11, 49, 56, 68, 68, 89, 149, 157, 161, 234, 243, 251], "ζ = 1": [-2, -2, 65, 65, 67, 108, 146, 158, 158, 237, 237, 254]}, "(ζ, ζ, ζ)": {"ζ = 0": [0, 0, 0, 95, 95, 95, 151, 151, 151, 221, 221, 221], "ζ = 1/8*": [18, 18, 45, 83, 90, 90, 152, 152, 153, 222, 222, 226], "ζ = 1/4*": [32, 32, 62, 77, 77, 77, 154, 155, 155, 225, 225, 238], "ζ = 3/8*": [40, 40, 61, 64, 64, 84, 156, 158, 158, 228, 228, 249], "ζ = 1/2": [43, 43, 57, 57, 72, 76, 157, 159, 159, 229, 229, 253]}}, "density_of_states": {"bin_width_cm-1": 20, "percent_of_modes": [2, 10, 10, 19, 8, 0, 0, 21, 4, 0, 0, 16, 9], "percent_imaginary": 0.2}, "mean_frequency_cm-1": null, "zero_point_energy_meV_per_atom": null, "vibrational_entropy_J_per_K_mol_atoms": null, "isochoric_heat_capacity_J_per_K_mol_atoms": null}, "ground_state": {"method": "r²SCAN", "program": "our DFT code", "energy_above_hull_meV_per_atom": 0, "magnetic_order": "none"}, "notes_on_the_results": {"notes": ["The force constants are from frozen waves at 6 distinct wavevectors, on a superlattice that is at least 12 Å across. The softest waves were calculated again with more k-points. One more wave was calculated, where the interpolation was imaginary.", "It isn't settled whether any mode is imaginary. The lowest calculated mode is 11i cm⁻¹ at q = (2/3, 2/3, 0). That mode's stiffness is within the calculation's noise of zero. It has 76% of its kinetic energy on Au and 18% on Cu, and moves the atoms mostly across the wavevector. Cu moves furthest.", "The sums over the modes don't count as values, since they need every mode to be real, which is in doubt. With every imaginary mode, which is 0.2% of all, taken as a real one of the same size, the sums over the zone give a mean frequency of 127 cm⁻¹, a zero-point energy of 23.7 meV per atom, and at 298 K an entropy of 43.4 and a heat capacity of 23.9 J/(K·mol of atoms). The lowest gap in the spectrum runs from 108 to 146 cm⁻¹.", "The dispersion's lines are in the reciprocal axes of the conventional cell, and run from Γ up to the wave that doubles the primitive cell. A point with * is interpolated, which is least sure for the lowest branches, and can make a real mode imaginary. A mode with * that lies below the lowest calculated one may be the interpolation's own error. Here the interpolation may well make the lowest modes too soft."]}, "run_times": {"this_property": ["Our DFT code, r²SCAN single point, 3 runs (4 atoms): from 14 s (20×20×20 k-mesh) to 30 s (2,880 k-points) on 4 vCPUs (Intel Xeon), summing to 60 s.", "Our DFT code, r²SCAN single point, 17 runs: from 51 s (4 atoms, 3,456 k-points) to 2.9 min (8 atoms, 4,000 k-points) on 16 vCPUs (Intel Xeon), summing to 31 min.", "phonopy, phonon spectrum and thermal properties from given force constants (4 atoms): 1 s on 4 vCPUs (AMD EPYC).", "phonopy, phonon density of states from given force constants (4 atoms): 1 s on 4 vCPUs (AMD EPYC).", "phonopy, phonon dispersion from given force constants (4 atoms): 1 s on 4 vCPUs (AMD EPYC).", "Together these used 8.3 vCPU-hours."]}}